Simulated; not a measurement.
{"formula": "Cs2HgI2F2", "space_group": "I4/mmm", "property": "refractive index and optical absorption", "method": {"name": "r²SCAN+rVV10 by independent particles, moved to HSE06's gap, without excitons, local fields, phonons or spin–orbit coupling", "program": "dft", "known_error": "In our tests on 54 crystals with direct gaps over 1.2 eV, it missed the refractive index measured below the gap by 3% on average, while Abbe numbers were about a quarter too high, and absorption near the edge was often only half the measured."}, "notes": ["If p, d or f levels of Hg and I form a band edge, spin–orbit coupling mixes them, which can brighten a weak or forbidden transition, though not one that parity forbids, and can shrink the spread between polarisations.", "The onsets share the error of HSE06's gap. In our tests on 150 semiconductors to which it gave 1 to 4 eV, HSE06 missed the measured gap by 0.3 eV on average, and was up to about 1 eV too narrow in ionic ones.", "The remaining notes are on the crystal's structure and ground state.", "The gap of a halide in r²SCAN+rVV10 is typically 25 to 35% too narrow, by our tests.", "With spin–orbit coupling a gap in r²SCAN+rVV10 is usually too narrow, so it needn't be nearer the real one than the gap without."], "caution": "Some of these results are doubtful; see the notes after them.", "values": {"refractive_index_at_long_wavelengths": 1.89, "electronic_permittivity": 3.57, "refractive_index_at_589_nm": 1.95, "refractive_index_at_589_nm_by_polarisation": {"across c": 1.84, "along c": 2.16}, "birefringence_at_long_wavelengths": 0.265, "birefringence_at_589_nm": 0.321, "abbe_number": 19, "onset_of_direct_absorption_at_1_per_μm_eV": 3.47, "onset_above_band_gap_eV": 0.33, "onset_of_direct_absorption_at_10_per_μm_eV": 4.15, "direct_absorption_at_589_nm_per_μm": 0, "efficiency_of_an_ideal_solar_cell_0.5_μm_thick_by_direct_absorption_percent": 1.5}, "structure": {"cell": {"a": 5.104, "c": 16.925}, "sites": [["Cs", "4e", 0, 0, 0.3941], ["Hg", "2a", 0, 0, 0], ["I", "4e", 0, 0, 0.1632], ["F", "4c", 0, 0.5, 0]], "relaxed_in": "r²SCAN+rVV10", "starting_structure": "a calculated one from the Alexandria database"}, "ground_state": {"method": "r²SCAN+rVV10", "program": "dft", "energy_above_hull_meV_per_atom": 19, "magnetic_order": "none"}, "notes_on_the_results": {"notes": ["Every transition is moved up by 0.72 eV, which makes the least direct gap 3.27 eV, as in HSE06. The band gap in HSE06 is 3.13 eV, and without phonons nothing is absorbed between the two.", "The transition across r²SCAN+rVV10's least direct gap, at Γ, is weak: its Kane energy 2|p|²/m is 0.62 eV, as a mean over polarisations (0.93 across c and 0.00 along c). That is summed over the 2 transitions within about 0.03 eV of the lowest. The first transition at that point whose mean Kane energy is 1 eV or more lies 0.64 eV higher.", "Some polarisation reaches 1 per μm at 3.34 eV, and at 3.73 eV all of them do, a spread of 0.39 eV. By axis, it is first reached at 3.34 eV across c and 3.73 eV along c.", "Up to 10 eV, the mean ε₂, smoothed by 0.1 eV, has 5 peaks, of which the lowest in energy and the most prominent are 2.4 at 4.4 eV, 3.8 at 6.0 eV, 4.2 at 7.9 eV and 4.1 at 9.3 eV.", "Sunlight (AM1.5G) offers 1.2 mA/cm² above the band gap of 3.13 eV, of which a film 500 nm thick on a mirror, with no reflection at its front, absorbs 0.6 by direct transitions. With only the radiative loss of a perfect absorber with that gap, a film's efficiency would be 1.5%.", "Spin–orbit coupling, which is left out, narrows the least direct gap by 0.33 eV, and may move the onsets by as much. A solar cell's efficiency could be far from this one.", "The remaining notes are on the crystal's structure and ground state.", "The crystal lies 19 meV per atom above another structure of this formula, one from our own calculations in space group P2_1/m."]}, "run_times": {"this_property": ["HSE06 single point with band energies (7 atoms, 75 k-points, bands at 4 k-points): 19 s on 16 vCPUs (Intel Xeon).", "r²SCAN+rVV10 single point with independent-particle optics (7 atoms, 72 k-points, 82 bands, k·p interpolation between the k-points): 37 s on 4 vCPUs (Intel Xeon).", "r²SCAN+rVV10 single point with independent-particle optics (7 atoms, 72 k-points, 1 k-point for the optics, 17 empty bands): 21 s on 4 vCPUs (Intel Xeon).", "Together these used 8.9 vCPU-minutes."]}}